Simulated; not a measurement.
{"series": "Responses to fields and strains: AlN with 2 X on cation sites and 1 Ta on cation sites, in a cell of 48 formula units, stress-free", "what_changes": "the element X", "about": "These values are gathered from the members' own records, and the series may have further members that aren't given here. A pair of members is compared in the methods that have both. The methods disagree on it if two put it in opposite orders, each by more than any stated margin, and it's otherwise too close to tell if one is within that margin. Signs are counted likewise. A percentage is null where the mean size is within the margin. Agreement between methods doesn't show that they're right.", "quantities": [{"quantity": "the wurtzite phase's static permittivity along c", "methods_and_checks": ["DFT, for one domain at 0 K, from structures that the learned potential PET-MAD proposed. Each functional has its own relaxations. Against measurements, the static permittivity of stress-free cells in r²SCAN+rVV10 had errors of −35 to +15% (9 values) in AlN and its alloys."], "members": [{"member": "Mg", "r²SCAN+rVV10": 9.59, "r²SCAN": 9.61, "PBEsol": 10.3, "LDA": 10.04, "HSE06": 9.59}, {"member": "Ca", "r²SCAN+rVV10": 9.81, "r²SCAN": 9.83, "PBEsol": 10.52, "LDA": 10.26, "HSE06": 9.79}, {"member": "Zn", "r²SCAN+rVV10": 9.68, "r²SCAN": 9.71, "PBEsol": 10.39, "LDA": 10.12, "HSE06": 9.68}], "agreement": {"margin": 0.05, "all methods": {"on_each_member's_sign": {"agree": 3, "disagree": 0}, "on_each_pair's_order": {"agree": 3, "disagree": 0}}, "r²SCAN against r²SCAN+rVV10": {"on_each_member's_sign": {"agree": 3, "disagree": 0}, "on_each_pair's_order": {"agree": 3, "disagree": 0}, "mean_difference": 0.0233, "mean_absolute_difference_as_percent_of_the_mean_size": 0.2, "mean_absolute_difference_in_changes_between_members_as_percent_of_their_mean_size": 4.5}, "PBEsol against r²SCAN+rVV10": {"on_each_member's_sign": {"agree": 3, "disagree": 0}, "on_each_pair's_order": {"agree": 3, "disagree": 0}, "mean_difference": 0.71, "mean_absolute_difference_as_percent_of_the_mean_size": 7.3, "mean_absolute_difference_in_changes_between_members_as_percent_of_their_mean_size": 0.0}, "LDA against r²SCAN+rVV10": {"on_each_member's_sign": {"agree": 3, "disagree": 0}, "on_each_pair's_order": {"agree": 3, "disagree": 0}, "mean_difference": 0.447, "mean_absolute_difference_as_percent_of_the_mean_size": 4.6, "mean_absolute_difference_in_changes_between_members_as_percent_of_their_mean_size": 4.5}, "HSE06 against r²SCAN+rVV10": {"on_each_member's_sign": {"agree": 3, "disagree": 0}, "on_each_pair's_order": {"agree": 3, "disagree": 0}, "mean_difference": -0.00667, "mean_absolute_difference_as_percent_of_the_mean_size": 0.1, "mean_absolute_difference_in_changes_between_members_as_percent_of_their_mean_size": 9.1}}}, {"quantity": "the wurtzite phase's e33, in C/m²", "methods_and_checks": ["DFT, for one domain at 0 K, from structures that the learned potential PET-MAD proposed. Each functional has its own relaxations. Against measurements, the constants e of stress-free cells in r²SCAN+rVV10 had errors of −13 to +24% (14 values) in AlN and its alloys."], "members": [{"member": "Mg", "r²SCAN+rVV10": 1.62, "r²SCAN": 1.57, "PBEsol": 1.7, "LDA": 1.77, "HSE06": 1.64}, {"member": "Ca", "r²SCAN+rVV10": 1.6, "r²SCAN": 1.55, "PBEsol": 1.68, "LDA": 1.76, "HSE06": 1.62}, {"member": "Zn", "r²SCAN+rVV10": 1.56, "r²SCAN": 1.5, "PBEsol": 1.64, "LDA": 1.7, "HSE06": 1.58}], "agreement": {"margin": 0.015, "all methods": {"on_each_member's_sign": {"agree": 3, "disagree": 0}, "on_each_pair's_order": {"agree": 2, "disagree": 0, "too_close_to_tell": 1}}, "r²SCAN against r²SCAN+rVV10": {"on_each_member's_sign": {"agree": 3, "disagree": 0}, "on_each_pair's_order": {"agree": 3, "disagree": 0}, "mean_difference": -0.0533, "mean_absolute_difference_as_percent_of_the_mean_size": 3.3, "mean_absolute_difference_in_changes_between_members_as_percent_of_their_mean_size": 16.7}, "PBEsol against r²SCAN+rVV10": {"on_each_member's_sign": {"agree": 3, "disagree": 0}, "on_each_pair's_order": {"agree": 3, "disagree": 0}, "mean_difference": 0.08, "mean_absolute_difference_as_percent_of_the_mean_size": 5.0, "mean_absolute_difference_in_changes_between_members_as_percent_of_their_mean_size": 0.0}, "LDA against r²SCAN+rVV10": {"on_each_member's_sign": {"agree": 3, "disagree": 0}, "on_each_pair's_order": {"agree": 2, "disagree": 0, "too_close_to_tell": 1}, "mean_difference": 0.15, "mean_absolute_difference_as_percent_of_the_mean_size": 9.4, "mean_absolute_difference_in_changes_between_members_as_percent_of_their_mean_size": 33.3}, "HSE06 against r²SCAN+rVV10": {"on_each_member's_sign": {"agree": 3, "disagree": 0}, "on_each_pair's_order": {"agree": 3, "disagree": 0}, "mean_difference": 0.02, "mean_absolute_difference_as_percent_of_the_mean_size": 1.3, "mean_absolute_difference_in_changes_between_members_as_percent_of_their_mean_size": 0.0}}}, {"quantity": "the wurtzite phase's d33 with its plane clamped, in pm/V", "methods_and_checks": ["DFT, for one domain at 0 K, from structures that the learned potential PET-MAD proposed. Each functional has its own relaxations. Against measurements, the constants d of stress-free cells in r²SCAN+rVV10 had errors of −22 to +28% (9 values) in AlN and its alloys."], "members": [{"member": "Mg", "r²SCAN+rVV10": 4.58, "r²SCAN": 4.43, "PBEsol": 5.23, "LDA": 5.22, "HSE06": 4.68}, {"member": "Ca", "r²SCAN+rVV10": 4.73, "r²SCAN": 4.58, "PBEsol": 5.41, "LDA": 5.41, "HSE06": 4.83}, {"member": "Zn", "r²SCAN+rVV10": 4.27, "r²SCAN": 4.13, "PBEsol": 4.88, "LDA": 4.84, "HSE06": 4.38}], "agreement": {"margin": 0.05, "all methods": {"on_each_member's_sign": {"agree": 3, "disagree": 0}, "on_each_pair's_order": {"agree": 3, "disagree": 0}}, "r²SCAN against r²SCAN+rVV10": {"on_each_member's_sign": {"agree": 3, "disagree": 0}, "on_each_pair's_order": {"agree": 3, "disagree": 0}, "mean_difference": -0.147, "mean_absolute_difference_as_percent_of_the_mean_size": 3.2, "mean_absolute_difference_in_changes_between_members_as_percent_of_their_mean_size": 2.2}, "PBEsol against r²SCAN+rVV10": {"on_each_member's_sign": {"agree": 3, "disagree": 0}, "on_each_pair's_order": {"agree": 3, "disagree": 0}, "mean_difference": 0.647, "mean_absolute_difference_as_percent_of_the_mean_size": 14.3, "mean_absolute_difference_in_changes_between_members_as_percent_of_their_mean_size": 15.2}, "LDA against r²SCAN+rVV10": {"on_each_member's_sign": {"agree": 3, "disagree": 0}, "on_each_pair's_order": {"agree": 3, "disagree": 0}, "mean_difference": 0.63, "mean_absolute_difference_as_percent_of_the_mean_size": 13.9, "mean_absolute_difference_in_changes_between_members_as_percent_of_their_mean_size": 23.9}, "HSE06 against r²SCAN+rVV10": {"on_each_member's_sign": {"agree": 3, "disagree": 0}, "on_each_pair's_order": {"agree": 3, "disagree": 0}, "mean_difference": 0.103, "mean_absolute_difference_as_percent_of_the_mean_size": 2.3, "mean_absolute_difference_in_changes_between_members_as_percent_of_their_mean_size": 2.2}}}, {"quantity": "the wurtzite phase's thickness coupling kt², in %", "methods_and_checks": ["DFT, for one domain at 0 K, from structures that the learned potential PET-MAD proposed. Each functional has its own relaxations. Against measurements, the coupling of stress-free cells in r²SCAN+rVV10 had errors of −4 to +94% (7 values) in AlN and its alloys."], "members": [{"member": "Mg", "r²SCAN+rVV10": 8.0, "r²SCAN": 7.5, "PBEsol": 8.9, "LDA": 9.4, "HSE06": 8.3}, {"member": "Ca", "r²SCAN+rVV10": 8.0, "r²SCAN": 7.6, "PBEsol": 8.9, "LDA": 9.5, "HSE06": 8.3}, {"member": "Zn", "r²SCAN+rVV10": 7.2, "r²SCAN": 6.7, "PBEsol": 8.0, "LDA": 8.4, "HSE06": 7.5}], "agreement": {"margin": 0.15, "all methods": {"on_each_member's_sign": {"agree": 3, "disagree": 0}, "on_each_pair's_order": {"agree": 2, "disagree": 0, "too_close_to_tell": 1}}, "r²SCAN against r²SCAN+rVV10": {"on_each_member's_sign": {"agree": 3, "disagree": 0}, "on_each_pair's_order": {"agree": 2, "disagree": 0, "too_close_to_tell": 1}, "mean_difference": -0.467, "mean_absolute_difference_as_percent_of_the_mean_size": 6.0, "mean_absolute_difference_in_changes_between_members_as_percent_of_their_mean_size": 12.5}, "PBEsol against r²SCAN+rVV10": {"on_each_member's_sign": {"agree": 3, "disagree": 0}, "on_each_pair's_order": {"agree": 2, "disagree": 0, "too_close_to_tell": 1}, "mean_difference": 0.867, "mean_absolute_difference_as_percent_of_the_mean_size": 11.2, "mean_absolute_difference_in_changes_between_members_as_percent_of_their_mean_size": 12.5}, "LDA against r²SCAN+rVV10": {"on_each_member's_sign": {"agree": 3, "disagree": 0}, "on_each_pair's_order": {"agree": 2, "disagree": 0, "too_close_to_tell": 1}, "mean_difference": 1.37, "mean_absolute_difference_as_percent_of_the_mean_size": 17.7, "mean_absolute_difference_in_changes_between_members_as_percent_of_their_mean_size": 37.5}, "HSE06 against r²SCAN+rVV10": {"on_each_member's_sign": {"agree": 3, "disagree": 0}, "on_each_pair's_order": {"agree": 2, "disagree": 0, "too_close_to_tell": 1}, "mean_difference": 0.3, "mean_absolute_difference_as_percent_of_the_mean_size": 3.9, "mean_absolute_difference_in_changes_between_members_as_percent_of_their_mean_size": 0.0}}}, {"quantity": "the wurtzite phase's C33, in GPa", "methods_and_checks": ["DFT, for one domain at 0 K, from structures that the learned potential PET-MAD proposed. Each functional has its own relaxations. Against measurements, the stiffness of stress-free cells in r²SCAN+rVV10 had errors of −16 to +14% (19 values) in AlN and its alloys."], "members": [{"member": "Mg", "r²SCAN+rVV10": 354.0, "r²SCAN": 354.0, "PBEsol": 325.0, "LDA": 339.0, "HSE06": 350.0}, {"member": "Ca", "r²SCAN+rVV10": 339.0, "r²SCAN": 339.0, "PBEsol": 311.0, "LDA": 325.0, "HSE06": 336.0}, {"member": "Zn", "r²SCAN+rVV10": 364.0, "r²SCAN": 364.0, "PBEsol": 335.0, "LDA": 351.0, "HSE06": 360.0}], "agreement": {"margin": 1.5, "all methods": {"on_each_member's_sign": {"agree": 3, "disagree": 0}, "on_each_pair's_order": {"agree": 3, "disagree": 0}}, "r²SCAN against r²SCAN+rVV10": {"on_each_member's_sign": {"agree": 3, "disagree": 0}, "on_each_pair's_order": {"agree": 3, "disagree": 0}, "mean_difference": 0.0, "mean_absolute_difference_as_percent_of_the_mean_size": 0.0, "mean_absolute_difference_in_changes_between_members_as_percent_of_their_mean_size": 0.0}, "PBEsol against r²SCAN+rVV10": {"on_each_member's_sign": {"agree": 3, "disagree": 0}, "on_each_pair's_order": {"agree": 3, "disagree": 0}, "mean_difference": -28.7, "mean_absolute_difference_as_percent_of_the_mean_size": 8.1, "mean_absolute_difference_in_changes_between_members_as_percent_of_their_mean_size": 4.0}, "LDA against r²SCAN+rVV10": {"on_each_member's_sign": {"agree": 3, "disagree": 0}, "on_each_pair's_order": {"agree": 3, "disagree": 0}, "mean_difference": -14.0, "mean_absolute_difference_as_percent_of_the_mean_size": 4.0, "mean_absolute_difference_in_changes_between_members_as_percent_of_their_mean_size": 8.0}, "HSE06 against r²SCAN+rVV10": {"on_each_member's_sign": {"agree": 3, "disagree": 0}, "on_each_pair's_order": {"agree": 3, "disagree": 0}, "mean_difference": -3.67, "mean_absolute_difference_as_percent_of_the_mean_size": 1.0, "mean_absolute_difference_in_changes_between_members_as_percent_of_their_mean_size": 4.0}}}]}